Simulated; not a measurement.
{"formula": "NiAsP", "space_group": "Pmn2_1", "property": "relaxed structure and formation energy", "method": {"name": "r²SCAN", "program": "dft", "known_error": "On compounds other than oxides and halides in our tests, it missed measured formation enthalpies by 0.06 eV per atom and volumes by 1.6% on average. Its competing phases and elements may have used any of our builds. Put on one zero, their energies agreed within 0.13 meV per atom in nine of ten, but about one magnetic run in fifty ended in another state."}, "notes": ["A learned potential took the relaxation's first steps, and DFT finished it. No distortion of lower symmetry was looked for, except any that an order of spins or orbitals brings, so the crystal may be unstable against one.", "The hull is built from a list of measured and predicted phases of these elements, in the same method. Most of those were relaxed by a learned potential and then loosely by DFT, which in a few left the potential's cell as it was.", "In our tests the cohesive energies of 22 transition metals missed by 0.4 eV per atom on average, and a compound carries its elements' errors in proportion.", "The states at the Fermi level are averaged over about 0.1 eV."], "values": {"formation_energy_eV_per_atom": -0.337, "energy_above_hull_meV_per_atom": 21, "cohesive_energy_eV_per_atom": 3.97, "band_gap_eV": 0.0, "states_at_fermi_level_per_eV_per_atom": 0.31, "unenhanced_sommerfeld_coefficient_mJ_per_K2_per_mol_of_atoms": 0.74, "density_g_per_cm3": 6.09, "volume_Å3_per_atom": 14.97, "magnetic_order": "none", "dimensions_of_bonding": 3, "is_polar": true, "nearest_neighbours_Å": {"Ni–P": 2.24, "As–P": 2.33}, "neighbours": {"Ni": "3 P (1 at 2.24 and 2 at 2.28 Å) and 3 As (1 at 2.35 and 2 at 2.37 Å) [NiP₃As₃ octahedron, angles 82 to 100°]", "As": "1 P at 2.33 Å and 3 Ni (1 at 2.35 and 2 at 2.37 Å)", "P": "3 Ni (1 at 2.24 and 2 at 2.28 Å) and 1 As at 2.33 Å"}, "shortest_distances_of_other_pairs_Å": {"Ni–Ni": 3.51}, "lowest_mixture_of_other_formulas": [{"formula": "NiAs2", "space_group": "Pnnm", "share_of_atoms": 0.5, "formation_energy_eV_per_atom": -0.28, "structure_is_from": "the Materials Project"}, {"formula": "NiP2", "space_group": "Pnnm", "share_of_atoms": 0.5, "formation_energy_eV_per_atom": -0.436, "structure_is_by_analogy": true}], "energy_above_that_mixture_meV_per_atom": 21}, "structure": {"cell": {"a": 3.512, "b": 4.56, "c": 5.609}, "sites": [["Ni", "2a", 0, 0.2321, 0], ["As", "2a", 0, 0.4512, 0.3785], ["P", "2a", 0, 0.0453, 0.6302]], "relaxed_in": "r²SCAN", "before_relaxation": {"source": "a calculated one, made by putting other elements into a structure from the Materials Project or the Crystallography Open Database and relaxing it with the learned potential PET-OMat", "space_group": "Pmn2_1", "cell": {"a": 3.543, "b": 4.539, "c": 5.676}, "sites": [["Ni", "2a", 0, 0.2302, 0], ["As", "2a", 0, 0.4519, 0.3771], ["P", "2a", 0, 0.0424, 0.6324]]}}, "notes_on_the_results": {"notes": ["Through its 3 P, Ni shares corners with 6 Ni (Ni–P–Ni 100 to 120°). That count leaves out As.", "The formation energy is relative to ferromagnetic fcc Ni, black As (not its usual form) and black P (measured enthalpies usually start from red P or else from white P, which lies higher).", "The NiP₂ in the mixture lies 20 meV per atom below a measured form, which is in space group C2/c (COD 1526196).", "Another structure of this formula, one from Alexandria in space group P2_1/c, lies 3 meV per atom below the crystal, which counts as a tie, and has nearly the same volume.", "No lower state came from starting with parallel spins."]}, "run_times": {"relaxation_and_ground_state": ["The learned potential PET-OMat, first guess at the structure, which DFT may not use (6 atoms): 9 s on 4 vCPUs (AMD EPYC).", "r²SCAN single point, 5 runs (6 atoms): from 12 s (96 k-points, spin-polarised) to 26 s (360 k-points, spin-polarised, light settings) on 4 vCPUs (Intel Xeon), summing to 87 s.", "r²SCAN relaxation, 2 runs (6 atoms): 24 s (400 k-points, 7 steps) and 27 s (960 k-points, 5 steps) on 4 vCPUs.", "r²SCAN single point with band energies (6 atoms, 480 k-points, bands at 405 k-points): 64 s on 4 vCPUs (AMD EPYC 7R43).", "Together these used 14 vCPU-minutes."]}}